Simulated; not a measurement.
{"formula": "Fr2AmBr4", "space_group": "I4/mmm", "property": "refractive index and optical absorption", "method": {"name": "r²SCAN+rVV10 by independent particles, moved to HSE06's gap, without excitons, local fields, phonons or spin–orbit coupling", "program": "dft", "known_error": "In our test on PbTe, whose gap spin–orbit coupling nearly closes, this method falsely made it a solar cell of 28% efficiency."}, "notes": ["Spin–orbit coupling, which is left out, may change the gap and this spectrum.", "The onsets share the error of HSE06's gap. We have no test on such magnets, and in our tests on four magnetic dioxides of actinides HSE06 missed the measured gap by 0.3 eV on average.", "The remaining notes are on the crystal's structure and ground state.", "Nearly all the compounds of Am and Fr from which the hull is built are copies of like elements' compounds, so a missing competing phase is likelier than usual.", "A partly filled 5f shell has several states in r²SCAN, and a calculation can end in one that is up to 0.1 eV per atom above the lowest, with another gap and another ranking of the magnetic orders. In our tests against measurement, r²SCAN bound trivalent americium too weakly, by about 0.8 eV for each Am atom, and tetravalent by 0.4. So it can make americium divalent where it really isn't.", "The ground state's moments on americium are the spins alone, without the orbital moments that spin–orbit coupling brings. In trivalent americium, the usual kind, the orbital moment cancels the spin, so americium may really have no moment.", "r²SCAN puts the filled 5f levels of americium too high and the empty ones too low, so the real gap may be much wider than r²SCAN's, as it was by 1.5 to 2 eV in our tests of three dioxides.", "The ground state's two gaps alone don't show whether spin–orbit coupling has inverted the bands.", "With spin–orbit coupling a gap in r²SCAN+rVV10 is usually too narrow, unless the bands are inverted, so it needn't be nearer the real one than the gap without.", "r²SCAN+rVV10 can choose the wrong magnetic order, or give one to a crystal that really has none."], "caution": "Some of these results are doubtful; see the notes after them.", "structure": {"cell": {"a": 5.836, "c": 18.296}, "sites": [["Fr", "4e", 0, 0, 0.3599], ["Am", "2a", 0, 0, 0], ["Br", "4c", 0, 0.5, 0], ["Br", "4e", 0, 0, 0.1632]], "relaxed_in": "r²SCAN+rVV10", "starting_structure": "a guess, made by putting other elements into another crystal's structure, with its cell estimated from like compounds, by learned potentials and a fit to DFT's volumes"}, "values": {"refractive_index_at_long_wavelengths": 1.78, "electronic_permittivity": 3.18, "refractive_index_at_589_nm": 1.95, "refractive_index_at_589_nm_by_polarisation": {"across c": 2.02, "along c": 1.81}, "birefringence_at_long_wavelengths": 0.046, "birefringence_at_589_nm": 0.209, "abbe_number": null, "onset_of_direct_absorption_at_1_per_μm_eV": 2.05, "onset_above_band_gap_eV": 0.2, "onset_of_direct_absorption_at_10_per_μm_eV": 2.97, "direct_absorption_at_589_nm_per_μm": 3.3, "efficiency_of_an_ideal_solar_cell_0.5_μm_thick_by_direct_absorption_percent": 20.4}, "ground_state": {"method": "r²SCAN+rVV10", "program": "dft", "energy_above_hull_meV_per_atom": 36, "magnetic_order": "ferromagnetic", "kind_of_order_is_decided_in_this_method": false}, "notes_on_the_results": {"notes": ["Spin–orbit coupling takes much of r²SCAN+rVV10's gap, so this spectrum, which lacks it, may be far from the real one.", "Every transition is moved up by 1.15 eV, which makes the least direct gap 1.85 eV, as in HSE06. That is also its band gap.", "The transition across r²SCAN+rVV10's least direct gap, at Γ, is weak: its Kane energy 2|p|²/m is 0.13 eV, as a mean over polarisations (0.20 across c and 0.00 along c). That is summed over the 2 transitions within about 0.03 eV of the lowest. The first transition at that point whose mean Kane energy is 1 eV or more lies 2.55 eV higher.", "Some polarisation reaches 1 per μm at 2.04 eV, and at 2.73 eV all of them do, a spread of 0.69 eV. By axis, it is first reached at 2.04 eV across c and 2.73 eV along c.", "Up to 9 eV, the mean ε₂, smoothed by 0.1 eV, has peaks of 0.53 at 2.3 eV, 1.5 at 3.1 eV and 3.5 at 8.4 eV.", "Light of 589 nm lies above the direct gap, so the index there is the real part of a complex one, which we haven't tested and which can change fast with the wavelength. The mean index doesn't rise from 656 nm to 486, where it is 1.90 and 1.86, so it has no Abbe number.", "Sunlight (AM1.5G) offers 18.4 mA/cm² above the band gap of 1.85 eV, of which a film 500 nm thick on a mirror, with no reflection at its front, absorbs 14.4. With only the radiative loss of a perfect absorber with that gap, a film's efficiency would be 20.4%. That is as uncertain as the absorption near the edge.", "The shift exceeds the gap that it corrects, so the strength of the absorption near the edge is uncertain. Where that absorption is strong, the index is uncertain too, even at long wavelengths. In a magnet one shift for all transitions is crude, and those within an ion's own shell, which colour many such crystals, are missing. With Am, spin–orbit coupling could lower the edge by anything from almost nothing to about 1.2 eV, and no value from this spectrum is corrected for that. If p, d or f levels of Am form a band edge, spin–orbit coupling mixes them, which can brighten a weak or forbidden transition, though not one that parity forbids, and can shrink the spread between polarisations. r²SCAN+rVV10 misplaces the f levels of Am, so the transitions from or to them are unreliable.", "The remaining notes are on the crystal's structure and ground state.", "The magnetic order is undecided, since the lowest states are too close to rank with confidence."]}, "run_times": {"this_property": ["HSE06 single point with band energies (7 atoms, 32 k-points, bands at 2 k-points, spin-polarised): 4.0 min on 16 vCPUs (Intel Xeon).", "PBEsol+U single point (7 atoms, 9 k-points, spin-polarised): 13 s on 4 vCPUs (Intel Xeon).", "HSE06 single point (7 atoms, 32 k-points, spin-polarised): 1.9 min on 16 vCPUs (Intel Xeon).", "r²SCAN+rVV10 single point with independent-particle optics, 2 runs (7 atoms, 200 k-points, spin-polarised): 2.3 min (1 k-point for the optics, 26 empty bands) and 35 min (64 empty bands, k·p interpolation between the k-points) on 4 vCPUs (Intel Xeon).", "Together these used 4.0 vCPU-hours."]}}